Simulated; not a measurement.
{"formula": "CaOBr2", "space_group": "Cm", "property": "refractive index and optical absorption", "method": {"name": "r²SCAN by independent particles, moved to HSE06's gap, without excitons, local fields, phonons or spin–orbit coupling", "program": "dft", "known_error": "In our tests on 54 crystals with direct gaps over 1.2 eV, it missed the refractive index measured below the gap by 3% on average, while Abbe numbers were about a quarter too high, and absorption near the edge was often only half the measured."}, "notes": ["Local fields would lower the index and the absorption most for light polarised perpendicular to its layers. In our tests on four layered semiconductors, that index less the one within the layers was 0.2 to 0.6 too high, so a large birefringence may be half the real one, and a small one many times too small or of the wrong sign.", "The onsets share the error of HSE06's gap. In our tests on 150 semiconductors to which it gave 1 to 4 eV, HSE06 missed the measured gap by 0.3 eV on average, and was up to about 1 eV too narrow in ionic ones.", "Coordinates of k are in the reciprocal axes of the conventional cell.", "The remaining notes are on the crystal's structure and ground state.", "The gap of a halide in r²SCAN is typically 25 to 35% too narrow, by our tests."], "caution": "Some of these results are doubtful; see the notes after them.", "values": {"refractive_index_at_long_wavelengths": 1.92, "electronic_permittivity": 3.7, "refractive_index_at_589_nm": 1.99, "refractive_index_at_589_nm_by_polarisation": {"at 21° from a": 1.76, "along b": 1.78, "at 26° from c": 2.36}, "birefringence_at_long_wavelengths": 0.514, "birefringence_at_589_nm": 0.599, "abbe_number": 20, "onset_of_direct_absorption_at_1_per_μm_eV": 3.92, "onset_above_band_gap_eV": 0.42, "onset_of_direct_absorption_at_10_per_μm_eV": 4.34, "direct_absorption_at_589_nm_per_μm": 0, "efficiency_of_an_ideal_solar_cell_0.5_μm_thick_by_direct_absorption_percent": 0.1}, "structure": {"cell": {"a": 6.921, "b": 3.939, "c": 7.043, "beta": 94.68}, "sites": [["Ca", "2a", 0, 0, 0], ["O", "2a", 0.338, 0, 0.0897], ["Br", "2a", 0.4534, 0, 0.3411], ["Br", "2a", 0.6486, 0, 0.7361]], "relaxed_in": "r²SCAN", "starting_structure": "a calculated one from the Alexandria database"}, "ground_state": {"method": "r²SCAN", "program": "dft", "energy_above_hull_meV_per_atom": 34, "magnetic_order": "none"}, "notes_on_the_results": {"notes": ["Every transition is moved up by 0.92 eV, which makes the least direct gap 3.81 eV, as in HSE06. The band gap in HSE06 is 3.51 eV, and without phonons nothing is absorbed between the two.", "The transition across r²SCAN's least direct gap, at the zone-boundary point k = (0, 0, 0.5), is weak: its Kane energy 2|p|²/m is 0.08 eV, as a mean over polarisations. The first transition at that point whose mean Kane energy is 1 eV or more lies 0.93 eV higher.", "Some polarisation reaches 1 per μm at 3.84 eV, and at 4.06 eV all of them do, a spread of 0.22 eV. The first polarisation lies along b and the last at 40° from c, 90° apart.", "Up to 11 eV, the mean ε₂, smoothed by 0.1 eV, has peaks of 5.5 at 5.0 eV, 3.2 at 7.6 eV, 7.3 at 9.2 eV and 4.6 at 10.0 eV.", "Spin–orbit coupling, which is left out, narrows the band gap by 0.07 eV, and may move the onsets by as much.", "The remaining notes are on the crystal's structure and ground state.", "The crystal's relaxation began in space group P1 with 4 atoms in the primitive cell, and ended within 0.03 Å of the higher symmetry of space group Cm."]}, "run_times": {"this_property": ["HSE06 single point with band energies (4 atoms, 108 k-points, bands at 4 k-points): 13 s on 16 vCPUs (Intel Xeon).", "r²SCAN single point with independent-particle optics (4 atoms, 168 k-points, 39 bands, k·p interpolation between the k-points): 67 s on 4 vCPUs (Intel Xeon).", "r²SCAN single point with independent-particle optics (4 atoms, 168 k-points, 1 k-point for the optics, 14 empty bands): 21 s on 4 vCPUs (Intel Xeon).", "Together these used 9.3 vCPU-minutes."]}}